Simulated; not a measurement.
{"material": "amorphous SiO₂/largely crystalline HfO₂ with an oxide layer of 75% Rb and 25% Ta", "family": "dipole layers between amorphous silica and largely crystalline hafnia", "design": {"dopant": "Ta", "codopant": "Rb", "share": 75}, "added_cations_1e14_per_cm2": {"Rb": 5.44, "Ta": 1.81}, "method": "Learned potentials made this structure. NEP89 quenched the two films, and PET-MAD relaxed them, and then, with every mass set to 25 u, melted the middle of the stack at 5000 K, held it at 3200 K for 4.5 ps, cooled it to 1400 K in 9 ps and then to 100 K, and relaxed it. r²SCAN at 500 eV (PAW, Γ point, dipole correction) then relaxed it for up to 12 steps, towards 0.12 eV/Å. Atoms tagged 0 stayed where the potentials put them, and those tagged 2 moved as one body. The undoped stacks' and crystalline oxides' values were calculated beforehand in the DFT code, with the same PAW files. A threshold shift is the vacuum step of a blank, which is the same stack with a layer of HfO₂, less this stack's.", "check_against_measurements": "This method missed its check: for six elements, differences between mean shifts were 0.32 V off, where 0.25 was allowed and predicting no change gives 0.44. That supports a large change's direction, and not its size. The other quantities are unchecked. No measured shift was compared for Rb.", "limits": "There is no silicon channel, gate metal or fixed charge, and the layer was put at the interface by hand. The potentials have no explicit long-range electrostatics. PET-MAD's energies favour large dipoles more than r²SCAN's do, so it probably exaggerates differences between layers. The slab's free faces can set its gap. The melt's height is fixed by an assumed volume for each oxide, which the added thickness mostly repeats.", "note": "This is one small glass. Its step scatters from glass to glass by 0.6 to 1.2 V, depending on the layer, so only the mean of many is a prediction. A state's shares are as the DFT code divides it among the atoms, and another division would give other shares.", "zero_of_the_shifts": "The blank only adds HfO₂ to HfO₂, which should shift nothing, yet its vacuum step lies 0.26 ± 0.05 V from that of the stack with no layer, for an unknown cause. So the zero of these shifts is unsure by about that much, and those from the blank were mostly more negative than the measured ones.", "threshold_shift_of_all_cells_V": {"mean": -1.514, "standard_error": 0.102, "cells": 122, "mean_from_the_stack_with_no_layer": -1.242}, "r2SCAN": {"vacuum_step_hafnia_less_silica_eV": -1.209, "slab_gap_eV": 4.032, "highest_filled_state_shares": {"O": 0.91, "Si": 0.0, "Hf": 0.05, "Rb": 0.04, "Ta": 0.01}, "lowest_empty_state_shares": {"O": 0.39, "Si": 0.0, "Hf": 0.61, "Rb": 0.0, "Ta": 0.0}, "threshold_shift_V": -0.794, "largest_force_left_eV_per_angstrom": 0.063, "dopants": {"Rb": {"effective_coordination_number": 5.72, "oxygen_bond_angstrom": 2.901, "share_of_its_oxygens_on_Si": 0.44, "share_of_its_oxygens_on_Hf": 0.52}, "Ta": {"effective_coordination_number": 5.05, "oxygen_bond_angstrom": 1.941, "share_of_its_oxygens_on_Si": 0.18, "share_of_its_oxygens_on_Hf": 0.73}}, "Si_O_Si_bridges": 47, "oxygens_on_one_Si": 3, "O_O_bonds": 0}, "structure_from_the_learned_potentials": {"cell_angstrom": [10.5, 10.5, 30.0], "elements": "O O Si O Si Si Si O O O O Si O O O O O O O Si O Si O Si O Si Si O O Si O Si O O O O O Si O O Si O Si Si O O Si O O O O Si Si O O O Si O Si O O O O O O O O Si O Si Si O Hf O O Hf O Hf O O Hf O Hf O O O O O Hf Hf O O Hf O O O O Hf O O Hf O O O O O O O Hf Hf O O O O Hf O Hf O Hf Hf O O Hf Hf Hf O O Hf O O Hf O Hf O O O O Hf O Hf O O O O O Rb O Rb O Rb O O O Rb Rb O Rb Ta Ta O", "tags": "0111000110110110100101010110110110111100010001011111101100011000100111012211111112222121122112112121121111221221212222211222112122222111221121211111111111111111", "positions_angstrom": [[1.367, 3.552, 9.126], [0.243, 2.372, 11.29], [6.853, 4.95, 9.639], [4.669, 4.229, 12.227], [2.68, 0.043, 7.331], [1.785, 3.06, 7.63], [7.221, 2.867, 6.015], [4.464, 9.397, 13.064], [8.763, 8.644, 10.878], [1.906, 1.447, 7.563], [6.514, 10.038, 11.473], [3.96, 8.015, 12.334], [5.672, 4.278, 8.718], [2.575, 7.236, 12.675], [5.052, 6.901, 12.83], [3.459, 10.0, 8.677], [3.171, 2.834, 13.769], [0.466, 3.497, 6.705], [2.461, 7.602, 8.656], [1.75, 2.238, 14.32], [6.526, 1.433, 5.614], [1.298, 6.338, 12.138], [8.234, 2.994, 7.367], [7.893, 10.015, 10.576], [9.153, 5.465, 6.637], [5.606, 5.546, 12.132], [7.76, 1.521, 13.896], [6.089, 9.77, 6.848], [9.136, 0.822, 13.39], [5.55, 0.094, 12.635], [8.081, 5.749, 8.955], [10.385, 8.809, 10.858], [0.834, 3.574, 14.59], [5.876, 3.805, 6.228], [1.039, 1.228, 13.343], [0.438, 7.32, 11.21], [5.961, 5.929, 10.608], [1.402, 3.364, 10.737], [10.291, 7.312, 7.95], [7.688, 7.738, 7.425], [4.943, 3.433, 7.538], [7.906, 2.282, 15.248], [8.811, 6.591, 7.758], [9.366, 3.856, 6.485], [3.839, 0.305, 6.183], [3.874, 8.372, 10.789], [5.399, 0.698, 6.58], [2.851, 2.726, 11.102], [9.305, 4.225, 12.994], [6.952, 5.165, 12.958], [1.454, 4.892, 11.408], [10.304, 4.744, 14.162], [7.866, 3.957, 12.301], [5.242, 8.067, 8.638], [7.664, 3.997, 10.695], [9.689, 5.364, 15.522], [3.756, 8.474, 9.209], [8.5, 3.417, 5.095], [6.584, 8.789, 8.015], [4.77, 1.439, 12.209], [0.577, 6.046, 13.562], [1.533, 9.385, 7.034], [3.312, 3.668, 7.328], [7.314, 9.8, 9.064], [6.507, 0.386, 13.932], [0.505, 9.265, 9.427], [5.182, 1.82, 7.77], [10.241, 0.96, 12.123], [7.277, 2.53, 12.707], [3.898, 2.794, 12.316], [1.046, 8.33, 8.213], [8.931, 0.705, 10.891], [8.407, 9.654, 23.37], [4.909, 0.59, 24.898], [3.139, 4.463, 19.429], [1.525, 8.313, 18.796], [1.016, 6.84, 17.555], [5.076, 3.519, 19.438], [6.423, 7.475, 19.054], [4.29, 10.298, 16.716], [10.285, 0.484, 20.73], [10.154, 5.522, 23.089], [1.402, 4.403, 23.374], [3.157, 0.266, 23.086], [3.155, 5.514, 23.08], [6.541, 9.955, 19.357], [10.157, 0.272, 23.078], [7.002, 2.281, 19.707], [1.309, 3.443, 19.598], [6.656, 6.99, 24.471], [1.404, 0.588, 24.899], [1.409, 1.884, 21.009], [4.871, 8.605, 19.65], [1.402, 3.031, 24.849], [4.956, 3.272, 17.585], [8.179, 9.344, 16.993], [4.901, 3.032, 24.853], [8.428, 3.682, 19.546], [3.154, 2.988, 22.892], [8.467, 7.316, 20.701], [6.497, 0.729, 20.859], [8.404, 5.842, 24.905], [4.912, 4.788, 21.251], [9.884, 2.198, 19.616], [1.43, 4.751, 21.304], [1.45, 9.889, 21.253], [10.155, 8.245, 22.892], [6.655, 8.243, 22.888], [6.67, 6.226, 20.789], [10.156, 6.992, 24.477], [4.906, 5.841, 24.894], [3.357, 7.301, 19.067], [10.157, 2.996, 22.891], [8.71, 4.032, 17.651], [3.156, 6.987, 24.467], [3.156, 8.24, 22.884], [10.157, 1.739, 24.472], [6.657, 0.271, 23.081], [6.657, 1.737, 24.476], [3.008, 0.721, 20.71], [8.927, 6.82, 17.96], [8.407, 0.589, 24.898], [1.406, 9.654, 23.37], [3.156, 1.737, 24.477], [10.099, 6.279, 21.1], [6.671, 4.849, 19.346], [8.405, 8.284, 24.844], [3.161, 5.991, 20.765], [4.905, 8.282, 24.842], [8.408, 3.03, 24.846], [4.905, 4.399, 23.374], [6.657, 5.518, 23.082], [8.406, 4.406, 23.376], [2.498, 1.759, 18.77], [4.814, 9.937, 21.266], [8.39, 4.8, 21.311], [1.408, 8.282, 24.843], [4.907, 9.653, 23.37], [1.264, 7.191, 20.516], [8.241, 8.579, 18.702], [1.408, 5.841, 24.9], [10.155, 9.462, 19.317], [6.651, 2.992, 22.895], [0.922, 3.973, 17.652], [1.468, 9.668, 17.164], [6.533, 1.116, 17.12], [4.686, 1.849, 20.573], [6.786, 4.636, 15.943], [2.107, 1.592, 15.787], [9.889, 1.507, 16.817], [8.4, 0.034, 21.293], [4.884, 7.224, 21.092], [0.375, 9.915, 11.924], [6.046, 8.516, 15.47], [3.097, 4.864, 16.416], [10.193, 4.996, 19.525], [10.334, 8.716, 14.974], [10.11, 5.422, 17.444], [2.749, 0.515, 17.267], [3.163, 9.848, 19.143]]}, "structure_after_r2SCAN": {"cell_angstrom": [10.5, 10.5, 30.0], "elements": "O O Si O Si Si Si O O O O Si O O O O O O O Si O Si O Si O Si Si O O Si O Si O O O O O Si O O Si O Si Si O O Si O O O O Si Si O O O Si O Si O O O O O O O O Si O Si Si O Hf O O Hf O Hf O O Hf O Hf O O O O O Hf Hf O O Hf O O O O Hf O O Hf O O O O O O O Hf Hf O O O O Hf O Hf O Hf Hf O O Hf Hf Hf O O Hf O O Hf O Hf O O O O Hf O Hf O O O O O Rb O Rb O Rb O O O Rb Rb O Rb Ta Ta O", "tags": "0111000110110110100101010110110110111100010001011111101100011000100111012211111112222121122112112121121111221221212222211222112122222111221121211111111111111111", "positions_angstrom": [[1.367, 3.552, 9.126], [0.127, 2.346, 11.228], [6.855, 4.937, 9.641], [4.592, 4.127, 12.226], [2.68, 0.043, 7.331], [1.785, 3.06, 7.63], [7.221, 2.867, 6.015], [4.369, 9.29, 13.059], [8.73, 8.639, 10.871], [1.906, 1.447, 7.563], [6.414, 9.962, 11.446], [3.871, 7.909, 12.326], [5.672, 4.278, 8.718], [2.484, 7.148, 12.688], [4.951, 6.784, 12.822], [3.459, 10.0, 8.677], [3.075, 2.759, 13.816], [0.466, 3.497, 6.705], [2.461, 7.602, 8.656], [1.606, 2.259, 14.359], [6.526, 1.433, 5.614], [1.173, 6.301, 12.152], [8.234, 2.994, 7.367], [7.824, 9.99, 10.595], [9.153, 5.465, 6.637], [5.535, 5.442, 12.126], [7.608, 1.444, 13.877], [6.089, 9.77, 6.848], [9.018, 0.778, 13.423], [5.443, -0.007, 12.618], [8.081, 5.749, 8.955], [10.354, 8.817, 10.854], [0.759, 3.645, 14.629], [5.876, 3.805, 6.228], [0.882, 1.315, 13.33], [0.392, 7.32, 11.195], [5.934, 5.872, 10.625], [1.312, 3.333, 10.738], [10.291, 7.312, 7.95], [7.688, 7.738, 7.425], [4.943, 3.433, 7.538], [7.637, 2.225, 15.226], [8.811, 6.591, 7.758], [9.366, 3.856, 6.485], [3.839, 0.305, 6.183], [3.828, 8.296, 10.786], [5.399, 0.698, 6.58], [2.736, 2.667, 11.14], [9.227, 4.085, 12.991], [6.878, 5.058, 12.953], [1.341, 4.854, 11.43], [10.141, 4.721, 14.166], [7.792, 3.857, 12.288], [5.242, 8.067, 8.638], [7.654, 3.96, 10.677], [9.373, 5.3, 15.464], [3.756, 8.474, 9.209], [8.5, 3.417, 5.095], [6.584, 8.789, 8.015], [4.637, 1.337, 12.23], [0.371, 6.046, 13.545], [1.533, 9.385, 7.034], [3.312, 3.668, 7.328], [7.314, 9.8, 9.064], [6.394, 0.275, 13.911], [0.505, 9.265, 9.427], [5.182, 1.82, 7.77], [10.133, 0.962, 12.137], [7.163, 2.434, 12.65], [3.784, 2.707, 12.35], [1.046, 8.33, 8.213], [8.818, 0.701, 10.939], [7.725, 9.621, 23.377], [4.227, 0.557, 24.904], [2.492, 4.442, 19.456], [0.865, 8.346, 18.85], [0.332, 6.874, 17.619], [4.427, 3.452, 19.463], [5.758, 7.434, 19.033], [3.835, 10.116, 17.006], [9.61, 0.471, 20.742], [9.472, 5.489, 23.095], [0.72, 4.37, 23.381], [2.475, 0.233, 23.092], [2.473, 5.48, 23.086], [5.908, 9.92, 19.363], [9.475, 0.238, 23.084], [6.35, 2.255, 19.73], [0.653, 3.423, 19.617], [5.975, 6.956, 24.477], [0.723, 0.555, 24.905], [0.73, 1.873, 21.045], [4.22, 8.597, 19.63], [0.72, 2.997, 24.855], [4.285, 3.12, 17.621], [7.609, 9.35, 17.012], [4.22, 2.999, 24.859], [7.766, 3.669, 19.512], [2.472, 2.955, 22.899], [7.811, 7.269, 20.664], [5.838, 0.686, 20.863], [7.722, 5.809, 24.911], [4.257, 4.765, 21.257], [9.223, 2.185, 19.615], [0.747, 4.733, 21.306], [0.763, 9.869, 21.266], [9.473, 8.212, 22.898], [5.974, 8.21, 22.894], [5.992, 6.186, 20.765], [9.474, 6.959, 24.483], [4.224, 5.807, 24.9], [2.688, 7.283, 19.073], [9.475, 2.962, 22.897], [8.079, 4.015, 17.609], [2.475, 6.954, 24.474], [2.474, 8.206, 22.89], [9.475, 1.705, 24.479], [5.976, 0.238, 23.087], [5.975, 1.703, 24.482], [2.337, 0.714, 20.792], [8.218, 6.774, 17.848], [7.725, 0.556, 24.905], [0.724, 9.62, 23.376], [2.474, 1.704, 24.483], [9.436, 6.242, 21.113], [5.996, 4.808, 19.319], [7.723, 8.251, 24.85], [2.501, 5.985, 20.767], [4.223, 8.248, 24.848], [7.726, 2.997, 24.852], [4.223, 4.366, 23.38], [5.975, 5.485, 23.089], [7.724, 4.372, 23.382], [1.855, 1.729, 18.829], [4.167, 9.898, 21.276], [7.718, 4.757, 21.304], [0.726, 8.249, 24.849], [4.225, 9.62, 23.376], [0.597, 7.169, 20.533], [7.591, 8.527, 18.692], [0.726, 5.808, 24.906], [9.497, 9.433, 19.327], [5.969, 2.958, 22.901], [0.317, 3.974, 17.676], [0.944, 9.698, 17.183], [6.053, 1.123, 17.044], [4.031, 1.815, 20.63], [6.175, 4.404, 15.793], [1.84, 1.558, 15.816], [9.517, 1.472, 16.837], [7.736, 0.01, 21.304], [4.222, 7.208, 21.075], [0.306, 9.936, 11.918], [5.535, 8.436, 15.574], [2.557, 5.078, 16.674], [9.517, 4.99, 19.509], [9.778, 8.629, 15.072], [9.48, 5.404, 17.433], [2.29, 0.478, 17.363], [2.488, 9.835, 19.242]]}, "run_times": ["melt and quench of 2 cells with the learned potential PET-MAD, 64 runs (160 atoms): 2,483 to 6,581 s each on 4 vCPUs (AMD EPYC, Intel Xeon).", "r²SCAN relaxation, 122 runs (160 atoms): 119 to 1,539 s each on 16 vCPUs (AMD EPYC, Intel Xeon).", "HSE06 single point, 3 runs (160 atoms): 380 to 467 s each on 16 vCPUs (AMD EPYC)."]}